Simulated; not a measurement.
{"material": "amorphous SiO₂/largely crystalline HfO₂ with an oxide layer of 50% Pb and 50% Sr", "family": "dipole layers between amorphous silica and largely crystalline hafnia", "design": {"dopant": "Sr", "codopant": "Pb", "share": 50}, "added_cations_1e14_per_cm2": {"Pb": 3.63, "Sr": 3.63}, "method": "Learned potentials made this structure. NEP89 quenched the two films, and PET-MAD relaxed them, and then, with every mass set to 25 u, melted the middle of the stack at 5000 K, held it at 3200 K for 4.5 ps, cooled it to 1400 K in 9 ps and then to 100 K, and relaxed it. r²SCAN at 500 eV (PAW, Γ point, dipole correction) then relaxed it for up to 12 steps, towards 0.12 eV/Å. Atoms tagged 0 stayed where the potentials put them, and those tagged 2 moved as one body. The undoped stacks' and crystalline oxides' values were calculated beforehand in the DFT code, with the same PAW files. A threshold shift is the vacuum step of a blank, which is the same stack with a layer of HfO₂, less this stack's.", "check_against_measurements": "This method missed its check: for six elements, differences between mean shifts were 0.32 V off, where 0.25 was allowed and predicting no change gives 0.44. That supports a large change's direction, and not its size. The other quantities are unchecked. No measured shift was compared for Pb. Measured with Sr alone, in other stacks: the most negative of five caps of unknown dose (Kirsch et al., Applied Physics Letters, 2008), whose shifts were 0.25 to 0.6 V in size (Sivasubramani et al., VLSI Symposium 2007).", "limits": "There is no silicon channel, gate metal or fixed charge, and the layer was put at the interface by hand. The potentials have no explicit long-range electrostatics. PET-MAD's energies favour large dipoles more than r²SCAN's do, so it probably exaggerates differences between layers. The slab's free faces can set its gap. The melt's height is fixed by an assumed volume for each oxide, which the added thickness mostly repeats.", "note": "This is one small glass. Its step scatters from glass to glass by 0.6 to 1.2 V, depending on the layer, so only the mean of many is a prediction. A state's shares are as the DFT code divides it among the atoms, and another division would give other shares.", "zero_of_the_shifts": "The blank only adds HfO₂ to HfO₂, which should shift nothing, yet its vacuum step lies 0.26 ± 0.05 V from that of the stack with no layer, for an unknown cause. So the zero of these shifts is unsure by about that much, and those from the blank were mostly more negative than the measured ones.", "threshold_shift_of_all_cells_V": {"mean": -1.064, "standard_error": 0.081, "cells": 126, "mean_from_the_stack_with_no_layer": -0.791}, "r2SCAN": {"vacuum_step_hafnia_less_silica_eV": -1.953, "slab_gap_eV": 3.182, "highest_filled_state_shares": {"O": 0.72, "Si": 0.02, "Hf": 0.02, "Pb": 0.22, "Sr": 0.01}, "lowest_empty_state_shares": {"O": 0.38, "Si": 0.01, "Hf": 0.05, "Pb": 0.55, "Sr": 0.01}, "threshold_shift_V": 0.851, "largest_force_left_eV_per_angstrom": 0.076, "dopants": {"Pb": {"effective_coordination_number": 3.55, "oxygen_bond_angstrom": 2.377, "share_of_its_oxygens_on_Si": 0.77, "share_of_its_oxygens_on_Hf": 0.31}, "Sr": {"effective_coordination_number": 5.4, "oxygen_bond_angstrom": 2.51, "share_of_its_oxygens_on_Si": 0.42, "share_of_its_oxygens_on_Hf": 0.67}}, "Si_O_Si_bridges": 41, "oxygens_on_one_Si": 14, "O_O_bonds": 0}, "structure_from_the_learned_potentials": {"cell_angstrom": [10.5, 10.5, 29.0], "elements": "O Si O Si O O Si Si O Si O Si O O O O Si O O O O Si Si O O O Si O O O O O Si O O O O Si O O O O Si O O Si Si Si O O O Si O O Si O O O O O O Si Si O O O O O Si Si Si Si O O O O O Hf O Hf O Hf O O O O Hf O O O Hf O O O Hf Hf O O O O O Hf O O O Hf O O O O O Hf Hf Hf Hf Hf Hf O O Hf O O O O Hf Hf O Hf O O Hf O Hf O O O O Hf Hf Hf O O O O O O Pb Sr O Sr O O Sr O Sr O Pb O Pb Pb", "tags": "1100011110000011101010000110011010101000100101000000110010011111111111001212111211112212122112111112212212221221121221222122121222221111221212111111111111111111", "positions_angstrom": [[1.96, 9.51, 13.4], [6.163, 2.698, 10.946], [5.775, 4.204, 5.363], [0.482, 7.724, 6.006], [7.397, 4.171, 7.373], [2.688, 3.496, 9.727], [5.592, 10.31, 10.632], [1.136, 9.7, 14.879], [4.892, 3.64, 11.148], [7.151, 4.893, 5.926], [1.87, 5.605, 8.242], [2.647, 4.184, 8.252], [4.549, 8.046, 6.264], [10.038, 4.964, 7.238], [6.852, 2.801, 9.474], [3.814, 5.675, 9.914], [5.015, 6.702, 9.69], [0.224, 9.252, 5.462], [7.629, 7.765, 9.591], [6.677, 8.81, 7.377], [5.778, 1.213, 11.415], [1.114, 0.074, 5.914], [10.056, 5.0, 5.606], [2.691, 8.866, 8.167], [0.391, 0.531, 7.283], [8.721, 0.94, 16.288], [9.274, 4.487, 14.823], [0.072, 7.45, 7.582], [1.223, 1.496, 5.133], [10.27, 5.853, 9.758], [0.857, 0.604, 11.598], [8.544, 4.627, 5.102], [3.233, 9.171, 9.647], [0.797, 4.043, 5.126], [8.242, 5.707, 14.891], [3.434, 2.932, 5.418], [6.723, 10.271, 9.504], [5.918, 7.465, 6.895], [4.088, 4.281, 7.517], [10.306, 6.548, 5.124], [7.254, 3.221, 12.033], [8.363, 1.619, 7.468], [0.286, 5.98, 8.262], [6.875, 1.351, 14.07], [2.669, 10.062, 5.968], [3.49, 4.369, 10.834], [9.507, 0.617, 8.09], [7.537, 9.067, 8.723], [5.611, 6.534, 8.188], [2.092, 7.518, 5.954], [8.942, 9.605, 8.195], [4.738, 3.371, 6.32], [0.019, 3.104, 11.564], [9.775, 1.237, 9.602], [7.131, 2.637, 7.857], [1.788, 3.089, 7.38], [8.844, 1.155, 12.182], [5.706, 2.26, 7.091], [6.842, 6.506, 5.958], [7.836, 7.326, 12.403], [4.059, 0.02, 10.038], [10.125, 1.615, 11.158], [6.269, 7.615, 12.274], [5.526, 7.509, 13.709], [2.658, 4.741, 12.142], [4.486, 8.187, 9.789], [5.788, 9.188, 11.832], [2.118, 8.908, 10.782], [1.155, 9.553, 11.932], [7.924, 2.16, 13.12], [1.808, 2.898, 5.742], [3.081, 8.616, 6.602], [9.123, 0.56, 20.131], [2.087, 9.011, 23.894], [5.334, 2.608, 19.67], [5.587, 9.009, 23.89], [7.361, 5.473, 18.055], [9.126, 4.418, 18.324], [9.414, 3.842, 16.347], [3.838, 2.611, 23.456], [10.373, 2.813, 18.468], [4.042, 6.594, 19.673], [0.104, 5.738, 18.125], [7.034, 0.328, 18.149], [3.84, 4.081, 22.065], [7.339, 4.08, 22.074], [5.874, 4.064, 18.423], [2.096, 6.568, 23.838], [0.91, 8.336, 18.651], [0.336, 4.084, 22.077], [7.336, 2.607, 23.46], [2.08, 0.03, 20.177], [3.739, 8.141, 18.304], [9.086, 6.567, 23.845], [3.767, 1.397, 19.819], [0.528, 1.379, 19.726], [0.188, 4.816, 14.093], [7.731, 3.127, 19.088], [2.138, 5.899, 20.118], [2.09, 3.76, 23.886], [7.341, 1.354, 21.874], [5.555, 9.372, 18.333], [3.845, 6.609, 21.88], [0.329, 1.358, 21.879], [6.01, 2.901, 16.801], [5.59, 5.198, 22.362], [0.334, 9.329, 22.08], [7.34, 6.607, 21.883], [5.564, 0.091, 20.234], [3.836, 9.329, 22.073], [9.085, 3.758, 23.894], [6.784, 1.177, 16.138], [0.018, 1.914, 16.467], [3.838, 7.86, 23.467], [2.283, 9.534, 17.943], [0.337, 7.862, 23.473], [9.087, 5.199, 22.37], [3.892, 0.302, 18.157], [5.588, 1.315, 23.826], [7.337, 7.859, 23.47], [3.836, 1.354, 21.874], [8.984, 7.962, 19.726], [7.339, 9.326, 22.076], [5.588, 6.565, 23.839], [0.213, 6.853, 19.76], [0.335, 2.611, 23.464], [2.215, 2.602, 19.633], [5.588, 10.443, 22.357], [0.339, 6.61, 21.888], [9.085, 9.01, 23.898], [2.085, 10.446, 22.363], [5.584, 3.757, 23.887], [7.329, 6.893, 19.645], [6.986, 8.027, 17.78], [10.404, 8.719, 15.182], [4.259, 5.262, 18.125], [2.085, 1.319, 23.831], [9.085, 10.447, 22.364], [7.241, 1.376, 19.807], [2.09, 5.2, 22.364], [8.801, 3.093, 14.083], [9.083, 1.316, 23.837], [5.644, 10.011, 16.184], [5.696, 5.39, 20.223], [5.632, 7.957, 19.934], [0.635, 0.736, 14.881], [8.763, 9.098, 13.512], [8.075, 5.679, 10.461], [10.369, 8.636, 12.092], [4.442, 9.607, 14.173], [9.074, 5.397, 20.213], [1.544, 3.012, 15.961], [9.183, 9.258, 17.586], [2.375, 9.456, 15.928], [2.048, 4.332, 17.843], [0.704, 0.472, 17.847], [1.569, 2.955, 13.565], [5.808, 6.507, 11.114], [0.675, 5.92, 11.989], [6.399, 6.46, 15.764]]}, "structure_after_r2SCAN": {"cell_angstrom": [10.5, 10.5, 29.0], "elements": "O Si O Si O O Si Si O Si O Si O O O O Si O O O O Si Si O O O Si O O O O O Si O O O O Si O O O O Si O O Si Si Si O O O Si O O Si O O O O O O Si Si O O O O O Si Si Si Si O O O O O Hf O Hf O Hf O O O O Hf O O O Hf O O O Hf Hf O O O O O Hf O O O Hf O O O O O Hf Hf Hf Hf Hf Hf O O Hf O O O O Hf Hf O Hf O O Hf O Hf O O O O Hf Hf Hf O O O O O O Pb Sr O Sr O O Sr O Sr O Pb O Pb Pb", "tags": "1100011110000011101010000110011010101000100101000000110010011111111111001212111211112212122112111112212212221221121221222122121222221111221212111111111111111111", "positions_angstrom": [[2.327, 9.549, 13.271], [6.267, 2.739, 10.927], [5.775, 4.204, 5.363], [0.482, 7.724, 6.006], [7.397, 4.171, 7.373], [2.812, 3.586, 9.752], [5.601, 10.384, 10.592], [1.64, 9.767, 14.794], [5.094, 3.806, 11.065], [7.151, 4.893, 5.926], [1.87, 5.605, 8.242], [2.647, 4.184, 8.252], [4.549, 8.046, 6.264], [10.038, 4.964, 7.238], [6.933, 2.773, 9.462], [3.891, 5.856, 9.941], [5.159, 6.822, 9.715], [0.224, 9.252, 5.462], [7.568, 7.749, 9.582], [6.677, 8.81, 7.377], [5.776, 1.289, 11.398], [1.114, 0.074, 5.914], [10.056, 5.0, 5.606], [2.691, 8.866, 8.167], [0.391, 0.531, 7.283], [9.333, 1.138, 16.066], [9.615, 4.583, 14.611], [0.072, 7.45, 7.582], [1.223, 1.496, 5.133], [10.298, 5.898, 9.775], [1.061, 0.612, 11.48], [8.544, 4.627, 5.102], [3.312, 9.206, 9.601], [0.797, 4.043, 5.126], [8.586, 5.802, 14.677], [3.434, 2.932, 5.418], [6.758, 10.308, 9.491], [5.918, 7.465, 6.895], [4.088, 4.281, 7.517], [10.306, 6.548, 5.124], [7.413, 3.227, 11.968], [8.363, 1.619, 7.468], [0.286, 5.98, 8.262], [7.149, 1.374, 13.981], [2.669, 10.062, 5.968], [3.666, 4.5, 10.789], [9.507, 0.617, 8.09], [7.537, 9.067, 8.723], [5.611, 6.534, 8.188], [2.092, 7.518, 5.954], [8.942, 9.605, 8.195], [4.738, 3.371, 6.32], [0.186, 3.096, 11.419], [9.824, 1.215, 9.58], [7.131, 2.637, 7.857], [1.788, 3.089, 7.38], [9.068, 1.156, 12.159], [5.706, 2.26, 7.091], [6.842, 6.506, 5.958], [7.974, 7.579, 12.372], [4.063, 0.098, 10.006], [10.296, 1.6, 11.082], [6.388, 7.784, 12.289], [5.732, 7.701, 13.761], [2.888, 4.831, 12.139], [4.65, 8.327, 9.716], [5.83, 9.304, 11.817], [2.228, 8.843, 10.733], [1.384, 9.594, 11.906], [8.165, 2.213, 13.032], [1.808, 2.898, 5.742], [3.081, 8.616, 6.602], [9.891, 0.726, 19.914], [2.864, 9.15, 23.685], [6.124, 2.761, 19.535], [6.364, 9.148, 23.68], [8.083, 5.625, 17.863], [9.859, 4.596, 18.088], [9.963, 3.992, 16.118], [4.615, 2.751, 23.247], [11.119, 3.006, 18.26], [4.788, 6.726, 19.471], [0.865, 5.892, 17.886], [7.76, 0.454, 17.98], [4.617, 4.22, 21.856], [8.117, 4.219, 21.865], [6.626, 4.201, 18.246], [2.873, 6.707, 23.629], [1.646, 8.501, 18.519], [1.114, 4.223, 21.868], [8.114, 2.746, 23.251], [2.843, 0.205, 19.971], [4.457, 8.294, 18.143], [9.864, 6.706, 23.636], [4.538, 1.567, 19.614], [1.292, 1.567, 19.513], [0.454, 4.903, 13.754], [8.489, 3.248, 18.819], [2.896, 6.019, 19.913], [2.868, 3.899, 23.676], [8.118, 1.494, 21.665], [6.268, 9.498, 18.192], [4.623, 6.748, 21.67], [1.107, 1.497, 21.67], [6.58, 3.003, 16.662], [6.367, 5.337, 22.153], [1.112, 9.469, 21.871], [8.117, 6.747, 21.674], [6.317, 0.233, 20.04], [4.613, 9.468, 21.864], [9.862, 3.898, 23.684], [7.385, 1.285, 16.033], [0.652, 2.075, 16.284], [4.616, 7.999, 23.257], [2.995, 9.699, 17.796], [1.114, 8.002, 23.264], [9.864, 5.338, 22.16], [4.627, 0.459, 17.965], [6.366, 1.454, 23.617], [8.115, 7.999, 23.261], [4.613, 1.493, 21.665], [9.741, 8.071, 19.57], [8.117, 9.466, 21.866], [6.366, 6.704, 23.63], [0.975, 6.964, 19.551], [1.113, 2.75, 23.255], [2.997, 2.764, 19.367], [6.366, 10.582, 22.148], [1.117, 6.749, 21.679], [9.862, 9.15, 23.689], [2.863, 10.586, 22.153], [6.362, 3.896, 23.677], [8.073, 7.032, 19.457], [7.728, 8.18, 17.652], [10.906, 8.826, 15.183], [5.019, 5.425, 17.915], [2.863, 1.458, 23.621], [9.863, 10.586, 22.154], [7.997, 1.533, 19.607], [2.868, 5.339, 22.154], [9.021, 3.194, 13.962], [9.861, 1.455, 23.628], [6.308, 10.074, 16.082], [6.453, 5.525, 20.027], [6.366, 8.083, 19.78], [1.214, 0.818, 14.785], [9.049, 9.17, 13.639], [8.18, 5.735, 10.662], [10.577, 8.722, 12.176], [4.899, 9.954, 14.147], [9.85, 5.51, 20.0], [2.093, 3.213, 15.675], [9.889, 9.438, 17.49], [2.944, 9.552, 15.782], [2.802, 4.483, 17.537], [1.422, 0.646, 17.666], [1.835, 3.029, 13.208], [5.873, 6.634, 11.198], [1.007, 6.206, 11.867], [6.843, 6.695, 15.67]]}, "run_times": ["melt and quench of 2 cells with the learned potential PET-MAD, 64 runs (160 atoms): 3,573 to 6,079 s each on 4 vCPUs (AMD EPYC, Intel Xeon).", "r²SCAN relaxation, 128 runs (160 atoms): 104 to 586 s each on 16 vCPUs (AMD EPYC, Intel Xeon).", "HSE06 single point, 4 runs (160 atoms): 405 to 635 s each on 16 vCPUs (AMD EPYC)."]}